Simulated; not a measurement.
{"formula": "K2ZrTe3O12", "space_group": "R-3m", "property": "refractive index and optical absorption", "method": {"name": "r²SCAN by independent particles, moved to HSE06's gap, without excitons, local fields, phonons or spin–orbit coupling", "program": "dft", "known_error": "In our tests on 54 crystals with direct gaps over 1.2 eV, it missed the refractive index measured below the gap by 3% on average, while Abbe numbers were about a quarter too high, and absorption near the edge was often only half the measured."}, "notes": ["If p, d or f levels of Te form a band edge, spin–orbit coupling mixes them, which can brighten a weak or forbidden transition, though not one that parity forbids, and can shrink the spread between polarisations.", "The onsets share the error of HSE06's gap. In our tests on 150 semiconductors to which it gave 1 to 4 eV, HSE06 missed the measured gap by 0.3 eV on average, and was up to about 1 eV too narrow in ionic ones.", "The remaining notes are on the crystal's structure and ground state.", "The gap in r²SCAN is typically 20 to 30% too narrow, by our tests."], "structure": {"cell": {"a": 7.216, "c": 18.129}, "sites": [["K", "6c", 0, 0, 0.3747], ["Zr", "3a", 0, 0, 0], ["Te", "9d", 0.5, 0, 0.5], ["O", "18h", 0.1319, 0.8681, 0.1877], ["O", "18h", 0.1354, 0.8646, 0.9342]], "relaxed_in": "r²SCAN", "starting_structure": "a calculated one from the Alexandria database"}, "values": {"refractive_index_at_long_wavelengths": 1.8, "electronic_permittivity": 3.26, "refractive_index_at_589_nm": 1.84, "refractive_index_at_589_nm_by_polarisation": {"across c": 1.82, "along c": 1.87}, "birefringence_at_long_wavelengths": 0.043, "birefringence_at_589_nm": 0.049, "abbe_number": 32, "onset_of_direct_absorption_at_1_per_μm_eV": 4.35, "onset_above_band_gap_eV": 0.79, "onset_of_direct_absorption_at_10_per_μm_eV": 4.74, "direct_absorption_at_589_nm_per_μm": 0, "efficiency_of_an_ideal_solar_cell_0.5_μm_thick_by_direct_absorption_percent": 0.0}, "ground_state": {"method": "r²SCAN", "program": "dft", "energy_above_hull_meV_per_atom": 0, "magnetic_order": "none"}, "notes_on_the_results": {"notes": ["Every transition is moved up by 1.04 eV, which makes the least direct gap 4.04 eV, as in HSE06. The band gap in HSE06 is 3.57 eV, and without phonons nothing is absorbed between the two.", "The transition across r²SCAN's least direct gap, at Γ, is forbidden or nearly so: its Kane energy 2|p|²/m is under 0.01 eV. The first transition at that point whose mean Kane energy is 1 eV or more lies 0.29 eV higher.", "Direct absorption that is under 1 per μm, but can still matter in a thick piece, begins at the least direct gap of 4.04 eV.", "Some polarisation reaches 1 per μm at 4.34 eV, and at 4.43 eV all of them do, a spread of 0.09 eV. By axis, it is first reached at 4.34 eV across c and 4.43 eV along c.", "Up to 11 eV, the mean ε₂, smoothed by 0.1 eV, has peaks of 2.1 at 6.5 eV, 2.6 at 7.9 eV and 4.2 at 10.4 eV."]}, "run_times": {"this_property": ["HSE06 single point with band energies (18 atoms, 50 k-points, bands at 3 k-points): 26 s on 16 vCPUs (AMD EPYC).", "r²SCAN single point with independent-particle optics (18 atoms, 4×4×4 k-mesh, 138 bands, k·p interpolation between the k-points): 84 s on 4 vCPUs (Intel Xeon).", "r²SCAN single point with independent-particle optics (18 atoms, 4×4×4 k-mesh, 1 k-point for the optics, 35 empty bands): 21 s on 4 vCPUs (Intel Xeon).", "Together these used 14 vCPU-minutes."]}}